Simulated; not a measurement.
{"formula": "BaCr10S16", "space_group": "P-1", "property": "surface energy and band edges", "of": {"face": "(0 1 0)", "terminations": ["2 S, with 2 Cr at 0.64 Å beneath it as cut", "2 Cr, with 2 S at 1.26 Å beneath it as cut"]}, "method": {"name": "r²SCAN on a slab", "program": "dft"}, "notes": ["The slab's two sides differ, so its energy and stress are their means, and any pair of numbers is in the order of the terminations.", "The slab is bare and stoichiometric. A learned potential (PET-OMat) chose its cut.", "The remaining notes are on the crystal's structure and ground state.", "r²SCAN can choose the wrong magnetic order, or give one to a crystal that really has none."], "caution": "Some of these results are doubtful; see the notes after them.", "structure": {"cell": {"a": 6.909, "b": 9.1, "c": 9.274, "alpha": 71.96, "beta": 68.11, "gamma": 79.05}, "sites": [["Ba", "1a", 0, 0, 0], ["Cr", "1b", 0, 0, 0.5], ["Cr", "1f", 0.5, 0, 0.5], ["Cr", "2i", 0.1604, 0.3161, 0.5208], ["Cr", "2i", 0.1836, 0.5863, 0.8383], ["Cr", "2i", 0.3161, 0.4087, 0.1622], ["Cr", "2i", 0.3405, 0.6829, 0.4775], ["S", "2i", 0.0406, 0.5226, 0.6581], ["S", "2i", 0.1297, 0.8296, 0.325], ["S", "2i", 0.1585, 0.335, 0.0121], ["S", "2i", 0.2104, 0.8479, 0.6554], ["S", "2i", 0.2892, 0.1521, 0.3458], ["S", "2i", 0.338, 0.662, 0.9891], ["S", "2i", 0.3692, 0.1705, 0.675], ["S", "2i", 0.46, 0.4778, 0.3417]], "relaxed_in": "r²SCAN", "starting_structure": "a calculated one from the Materials Project", "slab": {"atoms": 81, "thickness_A": 25.9, "surface_cell": {"a": 6.91, "b": 9.27, "gamma": 68.1}}}, "values": {"mean_surface_energy_J_per_m2": null, "ionisation_energy_eV": null, "electron_affinity_eV": null}, "ground_state": {"method": "r²SCAN", "program": "dft", "energy_above_hull_meV_per_atom": 0, "magnetic_order": "ferrimagnetic"}, "notes_on_the_results": {"notes": ["As cut, the slab has an electric field inside, from a polar cut or from charge that passes between its sides, and it wasn't relaxed. Another termination of this face needn't have one. Such a field tilts a slab's levels, and makes its energy depend on its thickness. So its figures are unreliable, and none is given as a value.", "The cut breaks 13.5 Cr–S (2.42 to 2.51 Å), 3.4 Ba–S (3.48 to 3.49 Å) and 3.4 Cr–Cr (2.98 to 3.00 Å) bonds per nm², for the two new faces together.", "The remaining notes are on the crystal's structure and ground state.", "Its opposed Cr moments are equal, as in an antiferromagnet, and it counts as ferrimagnetic only because no symmetry relates their sites.", "In its magnetic order, a distortion shifts atoms by up to 0.06 Å, which is averaged out in the structure that is given.", "Without a U, the gap in r²SCAN of a compound with moments on an open d shell can be several times too narrow."], "on_the_method": {"known_error": "None applies, since it gives no value."}}, "run_times": {"this_property": ["The learned potential PET-OMat, first guess at the structure, which DFT may not use (27 atoms): 10 s on 4 vCPUs (AMD EPYC).", "The learned potential PET-OMat, screening and relaxations of candidate slabs, 7 runs: from 10 s (at most 96 atoms) to 3.3 min (at most 200 atoms, 1 face) on 16 vCPUs, summing to 12 min.", "r²SCAN single point, 26 runs (spin-polarised): from 20 s (27 atoms, 3×3×3 k-mesh) to 13 min (27 atoms, 480 k-points) on 16 vCPUs, summing to 91 min.", "r²SCAN single point, 2 runs (243 atoms, 3 k-points, spin-polarised, cell with vacuum): 7.2 to 7.3 min each on 32 vCPUs (AMD EPYC).", "r²SCAN single point, out of memory, 2 runs (243 atoms, 16 k-points, spin-polarised, cell with vacuum): 24 to 25 s each on 16 vCPUs (AMD EPYC).", "r²SCAN relaxation in a fixed cell, 2 runs (spin-polarised, cell with vacuum, 5 steps): 62 s (54 atoms, 6 k-points) and 3.2 min (81 atoms, 12 k-points) on 16 vCPUs (AMD EPYC).", "r²SCAN single point with band energies, 2 runs (spin-polarised): 18 s (27 atoms, 18 k-points, bands at 1 k-point) and 4.9 min (81 atoms, 20 k-points, bands at 17 k-points, cell with vacuum) on 16 vCPUs (AMD EPYC).", "HSE06 single point with band energies (27 atoms, 18 k-points, bands at 5 k-points, spin-polarised): 71 s on 32 vCPUs (AMD EPYC).", "HSE06 single point (54 atoms, 6 k-points, spin-polarised, cell with vacuum): 7.2 min on 16 vCPUs (AMD EPYC).", "Together these used 40 vCPU-hours.", "These runs were for 9 cuts of its faces together."]}}